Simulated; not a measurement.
{"formula": "Zn5SeS4", "space_group": "I-4m2", "property": "point defect", "of": {"defect": "Al on Zn's site", "site": ["Zn", "4e", 0, 0, 0.4022]}, "method": {"name": "HSE06 supercell at one k-point, with the atoms held where r²SCAN left them after a search in PBEsol, and corrected for its size", "program": "VASP 6.6.1, with our DFT code for the band gap and the permittivities, and pydefect 0.10.1 for the correction", "known_error": "Twenty donors' levels were 0.13 eV from measured ones on average, but the eight deeper than 0.1 eV were 0.3 off and the worst 1.2."}, "notes": ["Charges from +1 to −1 were calculated, in a supercell of 90 atoms whose images lie 11.6 Å apart. There, at one mean-value k-point, away from Γ, VASP relaxed twelve defect structures with PBEsol, and then, with r²SCAN, the best at each charge that the defect held. A relaxation stops, often at its first step in the second functional, once it is predicted to gain under 4 meV more in the first or 8 meV in the second, and that gain is counted. One that runs out of steps may have up to 50 meV left. The size correction (after Kumagai and Oba) uses a static permittivity of 8.7. Of three sites it is on the one that is lowest at a charge of +1, by 0.00 and 0.07 eV in PBEsol. Its other charges were started only there, and on another site its levels may differ.", "Only the nearest neighbours are listed, so longer bonds may be left out.", "The remaining notes are on the crystal's structure and ground state.", "The gap in r²SCAN is typically 20 to 30% too narrow, by our tests."], "caution": "Some of these results are doubtful; see the notes after them.", "structure": {"cell": {"a": 3.851, "c": 27.201}, "sites": [["Zn", "2a", 0, 0, 0], ["Zn", "4e", 0, 0, 0.1957], ["Zn", "4e", 0, 0, 0.4022], ["Se", "2c", 0, 0.5, 0.25], ["S", "4f", 0, 0.5, 0.0489], ["S", "4f", 0, 0.5, 0.6468]], "relaxed_in": "r²SCAN", "starting_structure": "a calculated one from the Materials Project"}, "values": {"host_band_gap_eV": 3.05, "stable_charges": [1, 0], "transition_levels": [{"charges": "+1/0", "above_valence_band_eV": 3.01, "below_conduction_band_eV": 0.03, "kind": "shallow donor"}]}, "ground_state": {"method": "r²SCAN", "program": "our DFT code", "energy_above_hull_meV_per_atom": 6, "magnetic_order": "none"}, "notes_on_the_results": {"notes": ["VASP then ran HSE06 on three of the defect's structures and on the perfect cell, with the atoms held. Those are the states that were stable in r²SCAN or might become so, and the hybrid hasn't tested any other charge. The valence-band top is the perfect cell's highest level, moved by r²SCAN's step from its k-point to the true top, and the gap of 3.0 eV is HSE06's by our DFT code.", "As the Fermi level rises through the gap, the defect's charge goes from +1 to 0. (+1/0) is shallow: no deeper state of its electron was found, and a hydrogen-like model with a calculated band mass of 0.19 free-electron masses binds it by roughly 0.034 eV. No negative state was found to be stable in the gap (though the crossing (+1/−1) lies only 0.32 eV inside the conduction band).", "Counting from the valence-band top, the study from r²SCAN's energies, in the same gap, has (+1/0) shallow, about 0.034 eV from the conduction-band bottom by a hydrogen-like model.", "At a charge of +1, it has 4 S at 2.27 Å, where Zn had 4 S at 2.34 Å.", "In HSE06 some of the charge is in a band at a charge of 0, so that state is left out.", "These further numbers aren't settled. A state at a charge of 0 isn't counted, since some of the charge is in a band. If it is counted, then by HSE06's own states, at +1, 0 and −1, (+1/0) lies 0.45 eV inside the conduction band. The energy of so spread an electron depends on the cell. At its one k-point, the perfect crystal's lowest empty level lies 0.73 eV above the conduction-band bottom, and the electron gains up to 0.07 eV by exchange with itself.", "A shallow level's depth isn't the hybrid's own, since the model takes its mass and permittivity from the study in r²SCAN. HSE06 often makes so wide a gap too narrow, by a few tenths of an eV or, in the widest, by over 2 eV, so levels may lie further from one edge or both than is given, and one just inside the true gap may be missed."]}, "run_times": {"this_property": ["Our DFT code, r²SCAN single point (10 atoms, 49 k-points): 9 s on 4 vCPUs (AMD EPYC).", "Our DFT code, HSE06 single point (10 atoms, 49 k-points): 41 s on 16 vCPUs (AMD EPYC).", "Our DFT code, r²SCAN single point with band energies (10 atoms, 144 k-points, bands at 4 k-points): 14 s on 4 vCPUs (AMD EPYC).", "Our DFT code, r²SCAN DFPT Γ-point phonons, permittivity and Born charges with their ground state (10 atoms, 81 k-points, further k-points of its own for the field's response): 33 s on 16 vCPUs (AMD EPYC).", "pydefect, finite-size charge corrections, 13 runs: 2 to 3 s each on 4 vCPUs, summing to 30 s.", "Its runs, timed or not, include those on the perfect crystal, and the semilocal search for the defect's structures."]}}